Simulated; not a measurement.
{"formula": "TeO2", "space_group": "C2/c", "property": "point defect", "of": {"defect": "Ce on Te's site"}, "method": {"name": "r²SCAN+rVV10 supercell at one k-point, searched from several starting structures in PBEsol, corrected for its size, and set against HSE06's band edges", "program": "VASP 6.6.1, with our DFT code for the band edges and the permittivity, and pydefect 0.10.1 for the correction", "known_error": "Levels of a 4f shell weren't checked against measurement, but in r²SCAN Eu's lay 1.1 and 2.9 eV nearer the valence band, in two crystals, than an empirical model of spectra puts them; formation energies were 0.5 eV off for Schottky and Frenkel pairs, nearly all in halides, and a like calculation of neutral oxygen vacancies was 0.8 eV off."}, "notes": ["Charges from +2 to −4 were calculated, in a supercell of 48 atoms whose images lie 9.5 Å apart. There, at one mean-value k-point, away from Γ, VASP relaxed 22 defect structures with PBEsol, and then, with r²SCAN+rVV10, the best at each charge that the defect held. A relaxation stops, often at its first step in the second functional, once it is predicted to gain under 4 meV more in the first or 8 meV in the second, and that gain is counted. One that runs out of steps may have up to 50 meV left. The size correction (after Kumagai and Oba) uses a static permittivity of 5 to 21 by axis.", "Each charge's spin was chosen at a k-point that splits degenerate levels, and in PBEsol unless another came close there, so a higher one may be the true one. An electron that might trap itself beside it wasn't sought. Only the nearest neighbours are listed, so longer bonds may be left out.", "The remaining notes are on the crystal's structure and ground state.", "The gap in r²SCAN+rVV10 is typically 20 to 30% too narrow, by our tests."], "caution": "Some of these results are doubtful; see the notes after them.", "values": {"stable_charges": null, "transition_levels": null, "formation_energy_with_fermi_level_at_valence_band_top_eV": null, "formation_energy_with_fermi_level_in_mid_gap_eV": null}, "structure": {"cell": {"a": 7.236, "b": 4.925, "c": 5.256, "beta": 101}, "sites": [["Te", "4e", 0, 0.1785, 0.25], ["O", "8f", 0.1559, 0.0791, 0.6155]], "relaxed_in": "r²SCAN+rVV10", "starting_structure": "a calculated one from the Alexandria database"}, "ground_state": {"method": "r²SCAN+rVV10", "program": "our DFT code", "energy_above_hull_meV_per_atom": 11, "magnetic_order": "none"}, "notes_on_the_results": {"notes": ["The band edges are HSE06's, by our DFT code, 3.8 eV apart. Aligned by the mean electrostatic potential, HSE06's valence-band top lies 0.49 eV below r²SCAN+rVV10's, and its conduction-band bottom 0.29 eV above r²SCAN+rVV10's, whose gap is 2.99 eV with the supercell's settings. These values leave out spin–orbit coupling, which narrows the ground state's gap by 0.05 eV. Unless it is said below, a deep level stays put while those edges move, so its depth changes by that edge's shift.", "The defect's levels aren't settled, since at a charge of −3 and −4 the whole cell rearranged. Started from the same rearrangement, the perfect supercell gains nothing that matters in PBEsol, so the rearrangement is the defect's own, and reaches too far for this cell.", "The study goes on without counting those runs of the defect, so none of the numbers below is settled. That leaves no calculated state at a charge of −3 and −4, though one there may be stable. It may lie far lower, so any formation energy below may be far too high, and any charge beyond those that were calculated is a guess. As the Fermi level rises through the gap, the defect's charge goes from 0 to −1. (0/−1) lies 2.18 eV above the valence-band top and 1.59 eV below the conduction-band bottom.", "At a charge of 0, it has 6 O at 2.17 to 2.52 Å, where Te had 4 O at 1.92 to 2.09 Å, and lies 0.3 Å off the site. At a charge of −1, with one unpaired electron and 96% of the atoms' spin on one Ce, it has 6 O at 2.31 to 2.53 Å, where Te had 4 O at 1.92 to 2.09 Å, and lies 0.5 Å off the site.", "Formation energy, not settled: 1.60 eV with the Fermi level in mid-gap (1.60 eV at the valence-band top and 0.01 eV at the conduction-band bottom), under the conditions of growth that favour the defect most, with chemical potentials, counted from the elements at 0 K, of −7.99 eV for Ce and 0.00 eV for Te, in equilibrium with solid Ce(TeO₃)₂ from the Materials Project.", "At a charge of −1 the defect can capture a hole from the valence-band top, which frees 2.18 eV. Its luminescence isn't settled, since its levels aren't, so these numbers are only for information. The atoms then move, by 5.1 amu^½ Å in mass-weighted distance, and give 0.82 eV to phonons, so the emission peaks at 1.37 eV. Of that relaxation, 0.24 eV is the correction for the cell's size, mostly for the ions' polarisation beyond it. The motion and its forces are only those within the cell. By the forces that set off that motion, the phonons' mean energy is 52 meV, and so the Huang–Rhys factor is 16. That makes the band 0.48 eV wide at half its height in the cold, and 0.55 eV at 300 K. The two states' parabolas cross 0.57 eV up, which is the classical barrier to capture without light. Any error in HSE06's gap passes into these energies.", "At a charge of −3 and −4 at least one starting structure didn't settle, or rearranged the whole cell, and is left out. Where Ce has a partly filled d or f shell, its levels are less sure, since r²SCAN misplaces such a shell. At a charge of −2 a state with two unpaired electrons lay lowest in PBEsol, but had some of its charge in a band. So the one that was kept, with no unpaired electrons, may be an excited state, and that charge more stable than it seems. Spin–orbit coupling is left out, though it is strong in the f shell of Ce.", "These further numbers aren't settled. States at a charge of −3 and −4 aren't counted, since the whole cell rearranged. If they are counted, then by r²SCAN+rVV10's own states, at +2, 0, −1, −2, −3 and −4, (−1/−3) lies 0.51 eV below the conduction-band bottom, and (−3/−4) lies 0.16 eV below the conduction-band bottom. At a charge of +1 the search for a trapped hole found one that is bound by 0.10 eV, but only 21% of it lies on its leading atom. The distortion that traps the hole costs 0.55 eV, so that its light would peak at 3.12 eV.", "The remaining notes are on the crystal's structure and ground state.", "The crystal lies 11 meV per atom above another structure of this formula, a measured one (COD 1530871) in space group P4_32_12, whose strongest bonds, judged by their lengths, form a three-dimensional network."]}, "run_times": {"this_property": ["Our DFT code, r²SCAN single point, 2 runs (6 atoms): 4 s (128 k-points) and 5 s (400 k-points) on 4 vCPUs (AMD EPYC).", "Our DFT code, r²SCAN single point with band energies, 3 runs (6 atoms, 128 k-points): from 5 s (bands at 58 k-points) to 10 s (bands at 180 k-points) on 4 vCPUs (AMD EPYC), summing to 20 s.", "Our DFT code, HSE06 single point with band energies (6 atoms, 75 k-points, bands at 4 k-points): 20 s on 16 vCPUs (AMD EPYC).", "Our DFT code, r²SCAN single point with band energies (6 atoms, 192 k-points, bands at 4 k-points): 8 s on 4 vCPUs (AMD EPYC).", "Our DFT code, r²SCAN DFPT Γ-point phonons, permittivity and Born charges with their ground state (6 atoms, 128 k-points, further k-points of its own for the field's response): 16 s on 16 vCPUs (AMD EPYC).", "pydefect, finite-size charge corrections, 32 runs: 2 to 4 s each on 4 vCPUs, summing to 88 s.", "Its runs, timed or not, include those on the perfect crystal, and any on an element, but not those behind its hull of competing phases."]}}